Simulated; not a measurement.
{"formula": "ZrP2S6", "space_group": "P4_2/m", "property": "point defect", "of": {"defect": "S vacancy", "site": ["S", "4j", 0.1807, 0.8405, 0]}, "method": {"name": "r²SCAN supercell at one k-point, searched from several starting structures in PBEsol, corrected for its size, and set against HSE06's band edges", "program": "VASP 6.6.1, with our DFT code for the band edges and the permittivity, and pydefect 0.10.1 for the correction", "known_error": "Seven anion vacancies' levels were 0.6 eV from measured ones on average; formation energies were 0.5 eV off for Schottky and Frenkel pairs, nearly all in halides, and a like calculation of neutral oxygen vacancies was 0.8 eV off."}, "notes": ["Charges from +2 to −2 were calculated, in a supercell of 54 atoms whose images lie 9.6 Å apart. There, at one mean-value k-point, away from Γ, VASP relaxed eleven defect structures with PBEsol, and then, with r²SCAN, the best at each charge that the defect held. A relaxation stops, often at its first step in the second functional, once it is predicted to gain under 4 meV more in the first or 8 meV in the second, and that gain is counted. One that runs out of steps may have up to 50 meV left. The size correction (after Kumagai and Oba) uses a static permittivity of 7.3 to 11.9 by axis. Of two sites it is on the one that is lowest at a charge of 0, by 0.19 eV in PBEsol. Its other charges were started only there, and on another site its levels may differ.", "The remaining notes are on the crystal's structure and ground state.", "The gap in r²SCAN is typically 20 to 30% too narrow, by our tests."], "caution": "Some of these results are doubtful; see the notes after them.", "values": {"host_band_gap_eV": 2.5, "stable_charges": [1, 0], "transition_levels": [{"charges": "+1/0", "above_valence_band_eV": 0.4, "below_conduction_band_eV": 2.1}], "formation_energy_with_fermi_level_at_valence_band_top_eV": {"+2": 0.3, "+1": 0.28, "0": 0.68, "-1": 3.46, "-2": 6.04}, "formation_energy_with_fermi_level_in_mid_gap_eV": 0.68, "growth_for_these_energies": {"favours_the_defect": "most", "chemical_potentials_from_elements_at_0_K_eV": {"S": -0.45}, "in_equilibrium_with": ["elemental P", "solid ZrS₂ from the Materials Project"]}, "opposite_growth": {"chemical_potentials_from_elements_at_0_K_eV": {"S": -0.28}, "in_equilibrium_with": ["solid ZrP₂S₇ from the Materials Project"], "adds_to_formation_energy_eV": 0.17}, "unpaired_electrons": {"+1": 1, "0": 0}, "capture_of_a_carrier": {"charge_before": 1, "captures": "electron", "zero_phonon_line_eV": 2.1, "relaxation_energy_eV": 0.71, "mean_phonon_energy_meV": 38, "huang_rhys_factor": 18.9, "classical_barrier_to_nonradiative_capture_eV": 0.67, "emission_peak_if_radiative_eV": 1.39, "emission_width_at_300_K_eV": 0.49}}, "structure": {"cell": {"a": 6.8, "c": 9.548}, "sites": [["Zr", "2e", 0, 0, 0.25], ["P", "4j", 0.0554, 0.3431, 0], ["S", "4j", 0.1807, 0.8405, 0], ["S", "8k", 0.207, 0.3066, 0.1791]], "relaxed_in": "r²SCAN", "starting_structure": "a calculated one from the Materials Project"}, "ground_state": {"method": "r²SCAN", "program": "our DFT code", "energy_above_hull_meV_per_atom": 0, "magnetic_order": "none"}, "notes_on_the_results": {"notes": ["From another starting structure this defect rearranged the whole cell, so a lower form exists, its energies are upper limits, and its levels may be wrong.", "Aligned by the mean electrostatic potential, HSE06's valence-band top lies 0.38 eV below r²SCAN's, and its conduction-band bottom 0.21 eV above r²SCAN's, whose gap is 1.92 eV with the supercell's settings. Unless it is said below, a deep level stays put while those edges move, so its depth changes by that edge's shift.", "No negative state was found to be stable in the gap (though the crossing (0/−1) lies only 0.28 eV inside the conduction band).", "At a charge of 0, its nearest P (at first 2.03 Å away) moves about 0.4 Å inwards. At a charge of +1, with one unpaired electron and 73% of the atoms' spin on one P and two S, its nearest P (at first 2.03 Å away) moves about 0.1 Å inwards.", "At a charge of +2 it or the atoms near it can rearrange, but the best such structure that was found misses being stable by 0.03 eV where it comes nearest: its nearest P (at first 2.03 Å away) moves about 0.35 Å outwards.", "At a charge of +1 the defect can capture an electron from the conduction-band bottom, which frees 2.10 eV. The atoms then move, by 3.4 amu^½ Å in mass-weighted distance, and give 0.71 eV to phonons, so the emission peaks at 1.39 eV. Of that relaxation, 0.10 eV is the correction for the cell's size, mostly for the ions' polarisation beyond it. The motion and its forces are only those within the cell. By the forces that set off that motion, the phonons' mean energy is 38 meV, and so the Huang–Rhys factor is 19. That makes the band 0.39 eV wide at half its height in the cold, and 0.49 eV at 300 K. The two states' parabolas cross 0.67 eV up, which is the classical barrier to capture without light. Any error in HSE06's gap passes into these energies. Stiff modes rule the phonons' mean energy, so the Huang–Rhys factor is a lower bound. In our tests in GaN, this method's emission peaks were 0.15 to 0.9 eV too low.", "At a charge of −1, where it isn't stable, the last carriers may be the band's own, which only so small a cell holds near the defect. HSE06 often makes so wide a gap too narrow, by a few tenths of an eV or, in the widest, by over 2 eV, so levels may lie further from one edge or both than is given, and one just inside the true gap may be missed. The edges' error also passes into the formation energies of charged states, and of those with a shallow or localised carrier.", "Another form of this crystal is 1 meV per atom lower, so this one may be unstable to a distortion that this supercell can't hold.", "The remark that a lower form exists rests on a run at a charge of −4, beyond the charges that were calculated here. So a further charge may be stable, but that doesn't show a lower form at any of these."]}, "run_times": {"this_property": ["Our DFT code, r²SCAN single point (18 atoms, 36 k-points): 9 s on 4 vCPUs (AMD EPYC).", "Our DFT code, HSE06 single point with band energies (18 atoms, 32 k-points, bands at 2 k-points): 99 s on 16 vCPUs (AMD EPYC).", "Our DFT code, r²SCAN single point with band energies (18 atoms, 54 k-points, bands at 4 k-points): 12 s on 4 vCPUs (AMD EPYC).", "Our DFT code, r²SCAN DFPT Γ-point phonons, permittivity and Born charges with their ground state (18 atoms, 36 k-points, further k-points of its own for the field's response): 63 s on 16 vCPUs (AMD EPYC).", "pydefect, finite-size charge corrections, 13 runs: 1 to 2 s each on 4 vCPUs, summing to 24 s.", "Its runs, timed or not, include those on the perfect crystal, and any on an element, but not those behind its hull of competing phases."]}}